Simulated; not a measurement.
{"film": "amorphous In–Ga–Zn oxide (In:Ga:Zn = 5:1:6)", "defect": "an oxygen vacancy", "method": "Plane-wave PAW DFT in VASP 6.6.1, with the potentials In_d, Ga_d_GW, Zn, O and H, at 450 eV, in a periodic amorphous cell of about 72 metal atoms, made self-consistent at the one k-point (¼, ¼, ¼). Each run begins with a rough one in PBEsol, which in a charged cell gives a BRMIX warning, as it starts from neutral atoms. Every run is a single point at a structure that r²SCAN relaxed in our DFT code, in a cell that a learned potential had quenched. A defect's structure is a minimum from a search about one site. It needn't be the lowest there, nor its charge the stable one. The cell has one defect for about 100 O, and a uniform background cancels any charge. Its O are matched to the perfect film's by the least movement, which also names any vacant site, and a distance from the defect is from the nearest of that site and its H. r²SCAN and LAK are meta-GGAs, and HSE06 is a screened hybrid. A quadrupole coupling, as NMR sees it, is C_Q = eQV_zz/h, where V_zz is the largest principal value in size of the electric field gradient at the nucleus, with the atoms at rest and no spin. η is that tensor's asymmetry, from 0 to 1, and near 1 the sign of C_Q means little. Q is 2.85783 for ²H, −25.58 for ¹⁷O, 772 for ¹¹⁵In, 107 for ⁷¹Ga and 122 for ⁶⁷Zn, in mb (Pyykkö, Mol. Phys. 116, 1328, 2018), the last good to 8%. The cores are frozen, so their polarisation is left out. The atoms described are any H, any hydroxyl's O, the nearest metal to any H on metal and, where electrons are trapped, the nearby metal or pair of metals whose spheres gain most s electrons in r²SCAN. Beside an H, those must also match the metals that hold the electrons in our DFT code. If that leaves no O or no metal, the most changed one is added, which is that within 4 Å whose 1s level the defect moves most, up or down. In, Ga and Zn count as bonded to O within 2.65, 2.35 and 2.5 Å, and to H within 2.45, 2.2 and 2.25, and H to O within 1.3.", "film's_making": "The film is modelled by 7 cubic, periodic and stoichiometric cells of 162 atoms, with no surface and no hydrogen of their own. A learned potential cooled each from a melt, at 10 K/ps from 1,900 to 700 K, at no pressure. 1 more of this film's cells was dropped for beginning to crystallise. r²SCAN relaxed the cells to zero pressure, though a cube keeps a shear stress of about 1 GPa, and aged them: it put a vacancy (neutral, and +2) or a proton at each O, or a hydride beside each metal atom, relaxed, undid that and relaxed again, and kept any form that was over 0.04 eV lower with no O–O or metal–metal bond. A wider search can still find lower ones. A sputtered or ALD film isn't made so, and its structure may differ.", "known_errors": "Against PySCF's r²SCAN with all electrons in 11 small molecules, the gradients at In, Ga and Zn were on average 10 to 12% too small with the usual potentials, and 2 to 4% with semicore ones, which free the next s and p shells. With either they were about 4% too small at O, and 3% too large at H. In four cells of amorphous InGaZnO₄, semicore potentials raised In's by 10%, Ga's by 9% and Zn's by 4%. No value here is corrected for that. In five defects' cells with the usual potentials, a cutoff of 600 eV or four k-points moved an element's in r²SCAN by under 1% on average. No larger cell was tried, and no second code has repeated a film.", "lab_check": "Against seven measured couplings of Zn, Ga and O in crystalline oxides and hydroxides, r²SCAN's median miss was 20%, which misses our bar of 15%, LAK's 20% and HSE06's 18%. r²SCAN's were 20 to 26% too small at three Ga, 43% at the one Zn, and up to 17% too large at three O. With semicore potentials, which we tried afterwards, its median miss was 18%. We found none at In or H, or in a film.", "series": "Quadrupole couplings: oxygen vacancies in amorphous In–Ga–Zn oxide (In:Ga:Zn = 5:1:6)", "cell": {"name": "cell 6, site 130", "atoms_with_no_defect": "In30 Ga6 Zn36 O90", "side_Å": 12.75, "film's_density_g/cm³": 6.14}, "charge": "0", "metals_about_the_vacant_site_in_the_perfect_film": "InZn2", "atoms_within_4_Å_of_the_defect_or_described_below,_by_their_numbers_in_this_cell,_xyz_in_Å": "the vacant site: 0.00 0.00 0.00; In 15: 0.46 -0.57 -1.04; Zn 68: 0.15 1.73 0.15; O 146: 1.07 -2.40 0.02; Zn 61: 0.62 -1.85 1.87; O 126: -1.09 -1.69 -1.97; Zn 45: -2.06 -0.64 1.83; O 150: -1.89 -2.12 0.60; O 137: 0.98 2.03 1.92; O 105: -0.48 -0.68 2.99; O 78: 1.60 2.64 -0.84; Zn 56: -2.76 -1.15 -1.25; O 159: 1.64 -0.22 -2.81; Zn 65: -2.70 1.93 0.41; O 95: -2.24 1.32 2.14; O 149: -1.31 3.11 -0.29; O 101: -3.45 0.18 -0.15; Zn 39: 2.40 1.44 -2.18; In 7: -0.76 -3.52 -0.59; In 25: -0.53 1.44 3.45", "about_this_form": ["The film doesn't go back once this defect is undone, so its changes include a lasting rearrangement."], "nuclei": [{"nucleus": "¹⁷O of atom 146", "is": "the most changed O within 4 Å", "neighbours_(and_how_many_O_each_metal_has)": "Zn at 1.97 Å (4 O), In at 2.20 Å (3 O), In at 2.23 Å (6 O), In at 2.41 Å (6 O)", "from_the_defect_Å": 2.62, "in_the_perfect_film": "Zn at 2.01 Å (5 O), In at 2.13 Å (5 O), In at 2.15 Å (6 O), In at 2.55 Å (5 O)", "moved_from_there_Å": 0.4, "in_the_perfect_film_in_r²SCAN": {"C_Q_MHz": 1.03, "η": 0.5}, "C_Q_MHz": {"r²SCAN": -0.79, "LAK": -0.77, "HSE06": 0.73}, "η": {"r²SCAN": 0.85, "LAK": 0.87, "HSE06": 0.98}}, {"nucleus": "¹¹⁵In of atom 15", "is": "a metal with a share of the trapped electrons", "neighbours": "O at 2.12, 2.15 and 2.20 Å; nearest metal Zn at 2.60 Å", "from_the_defect_Å": 1.27, "in_the_perfect_film": "O at 2.09, 2.09, 2.11, 2.13 and 2.29 Å; nearest metal Zn at 2.99 Å", "moved_from_there_Å": 1.1, "s_electrons_gained_in_r²SCAN": 0.19, "in_the_perfect_film_in_r²SCAN": {"C_Q_MHz": 207, "η": 0.51}, "C_Q_MHz": {"r²SCAN": -308, "LAK": -321, "HSE06": -326}, "η": {"r²SCAN": 0.44, "LAK": 0.41, "HSE06": 0.44}}, {"nucleus": "⁶⁷Zn of atom 68", "is": "a metal with a share of the trapped electrons", "neighbours": "O at 1.97, 1.98 and 2.06 Å; nearest metal In at 2.60 Å", "from_the_defect_Å": 1.74, "in_the_perfect_film": "O at 1.90, 1.98, 1.99 and 2.00 Å; nearest metal Zn at 2.75 Å", "moved_from_there_Å": 0.23, "s_electrons_gained_in_r²SCAN": 0.05, "in_the_perfect_film_in_r²SCAN": {"C_Q_MHz": -12.9, "η": 0.78}, "C_Q_MHz": {"r²SCAN": 6.2, "LAK": 6.6, "HSE06": 6.5}, "η": {"r²SCAN": 0.44, "LAK": 0.59, "HSE06": 0.57}}], "other_atoms_within_4_Å": {"columns": "the atom (and its neighbours), its distance from the defect in Å, C_Q in MHz in the perfect film in r²SCAN, the same here in r²SCAN, LAK and HSE06, and η here in r²SCAN", "rows": ["Zn 61 (4 O, was 5 O) 2.70 -22.5 -21.2 -21.7 -22.2 0.94", "O 126 (In2Zn2, was InZn3) 2.81 1.13 -1.47 -1.45 -1.49 0.58", "Zn 45 (4 O) 2.83 26.3 24.0 24.5 24.3 0.61", "O 150 (In2Zn2, was In2Zn3) 2.90 2.65 2.64 2.45 2.83 0.39", "O 137 (In2Zn2) 2.96 4.47 3.95 3.65 4.21 0.95", "O 105 (InZn3) 3.10 1.63 -1.73 -1.65 -1.84 0.80", "O 78 (InZn3) 3.20 2.51 2.26 2.16 2.38 0.48", "Zn 56 (4 O) 3.24 28.1 37.5 38.4 38.1 0.94", "O 159 (In2Zn2) 3.26 -3.27 -3.44 -3.20 -3.64 0.39", "Zn 65 (4 O) 3.34 29.6 31.7 32.2 32.0 0.28", "O 95 (In2Zn2) 3.37 1.52 1.35 1.19 1.49 0.35", "O 149 (In2Zn2) 3.39 -2.69 -2.89 -2.68 -3.04 0.54", "O 101 (Zn4) 3.46 -2.14 1.75 1.72 1.76 0.50", "Zn 39 (4 O) 3.55 24.5 25.1 25.6 25.3 0.52", "In 7 (6 O) 3.65 -63 -137 -136 -144 0.59", "In 25 (6 O) 3.77 137 125 123 129 0.51"]}, "run_times": ["r²SCAN ground state, with core levels and field gradients, in VASP, 2 runs (161 to 162 atoms): 582 to 634 s each on 16 vCPUs (AMD EPYC, Intel Xeon).", "LAK ground state, with core levels and field gradients, in VASP (161 atoms): 611 s on 16 vCPUs (Intel Xeon).", "HSE06 ground state, with core levels and field gradients, in VASP (161 atoms): 3,774 s on 16 vCPUs (AMD EPYC)."]}